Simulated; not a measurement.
{"formula": "Rb2GaPuBr6", "space_group": "P2_1/c", "property": "electric field gradients and quadrupole couplings", "method": {"name": "r²SCAN+U (U = 1 eV on Pu)", "program": "dft", "known_error": "In our tests on 74 crystals, none a known magnet or with a U, 83 quadrupole couplings lay typically 10% from the measured ones, but small ones can be far off, and in four salts with nearly degenerate d orbitals Fe's Mössbauer splittings were mostly 1.6 to 3 times too large."}, "notes": ["The gradients are for atoms at rest. Vzz is the tensor's principal value of largest size. A coupling is the size of eQVzz/h, for the isotope's tabulated quadrupole moment Q (Stone, IAEA, INDC(NDS)-0833, 2021). A site's number counts its element's sites in the structure's order.", "Spin–orbit coupling is left out, which can move the gradients at and beside Pu. In our tests it moved some heavy elements' by next to nothing, and Bi's in Bi₂Se₃ by over half.", "The gradients are those of the magnetic state, whose order, uneven filling of the orbitals or slight distortion can give a site a gradient or an asymmetry that the structure's symmetry forbids. Where it makes a site's atoms differ, the largest is given. An NQR line leaves out the hyperfine field of that order, which would split it.", "The remaining notes are on the crystal's structure and ground state.", "With spin–orbit coupling a gap in r²SCAN+U is usually too narrow, so it needn't be nearer the real one than the gap without.", "r²SCAN+U can choose the wrong magnetic order, or give one to a crystal that really has none."], "caution": "Some of these results are doubtful; see the notes after them.", "values": {"sites": {"Rb": {"Vzz_1e21_V_per_m2": -1.3, "asymmetry": 0.29, "isotope": "87Rb", "quadrupole_coupling_size_MHz": 4.2, "highest_NQR_line_MHz": 2.13}, "Ga": {"Vzz_1e21_V_per_m2": 0.48, "asymmetry": 0.9, "isotope": "69Ga", "quadrupole_coupling_size_MHz": 2.0, "highest_NQR_line_MHz": 1.13}, "Pu": {"Vzz_1e21_V_per_m2": null}, "Br1": {"Vzz_1e21_V_per_m2": 8.19, "asymmetry": 0.13, "Vzz_axis": "at 19° to its shortest bond (to Pu)", "isotope": "79Br", "quadrupole_coupling_size_MHz": 61.1, "highest_NQR_line_MHz": 30.7}, "Br2": {"Vzz_1e21_V_per_m2": 11.0, "asymmetry": 0.11, "Vzz_axis": "towards a neighbouring Pu", "isotope": "79Br", "quadrupole_coupling_size_MHz": 82.3, "highest_NQR_line_MHz": 41.3}, "Br3": {"Vzz_1e21_V_per_m2": 10.7, "asymmetry": 0.34, "Vzz_axis": "at 12° to its shortest bond (to Pu)", "isotope": "79Br", "quadrupole_coupling_size_MHz": 79.5, "highest_NQR_line_MHz": 40.5}}}, "structure": {"cell": {"a": 7.816, "b": 8.421, "c": 13.647, "beta": 123.59}, "sites": [["Rb", "4e", 0.2181, 0.0813, 0.7489], ["Ga", "2a", 0, 0, 0], ["Pu", "2d", 0.5, 0, 0.5], ["Br", "4e", 0.1473, 0.1854, 0.4502], ["Br", "4e", 0.2706, 0.7086, 0.4485], ["Br", "4e", 0.3613, 0.0276, 0.2571]], "relaxed_in": "r²SCAN+U (U = 1 eV on Pu)", "starting_structure": "a calculated one from the Alexandria database"}, "ground_state": {"method": "r²SCAN+U", "program": "dft", "energy_above_hull_meV_per_atom": 55, "magnetic_order": "antiferromagnetic", "kind_of_order_is_decided_in_this_method": false}, "notes_on_the_results": {"notes": ["In 10²¹ V/m², Vzz comes out as +6.02 (asymmetry 0.66) at Pu. That isn't given as a value, since the f shell may be partly filled, and this calculation can't be relied on for which of its orbitals are filled.", "By Löwdin's projections, Br1's p orbital along the axis of Vzz holds 1.75 electrons, and the two across it 1.87 each on average; Br2's p orbital along the axis of Vzz holds 1.73 electrons, and the two across it 1.87 each on average; Br3's p orbital along the axis of Vzz holds 1.72 electrons, and the two across it 1.87 each on average. These counts move charge from anions to cations, so they compare only between sites with like neighbours, and to about 0.03 electron. In our tests an imbalance of under 0.2 electron followed the gradient poorly.", "Where the asymmetry is near 1, Vzz's sign and axis say little.", "The remaining notes are on the crystal's structure and ground state.", "The ground state's moments on plutonium are the spins alone, without the orbital moments that spin–orbit coupling brings. The real moments on plutonium, and their order, may be quite different, or they may vanish.", "The magnetic order is undecided, since the lowest states are too close to rank with confidence. The spins lie 7.8 Å or more apart and hardly couple, so they would be paramagnetic at all but the lowest temperatures.", "The gap depends on the order: in r²SCAN+U and on the same k-points, another state, with a net moment of 5.0 μB per formula unit, has a gap that is 0.16 eV narrower.", "The electrons with a U may settle in several states, and this is the lowest that a search found in this cell.", "The ground state's band edges weren't searched for again with spin–orbit coupling, so its gap with that may be too wide."]}, "run_times": {"this_property": ["r²SCAN+U single point with electric field gradients (40 atoms, 32 k-points, spin-polarised): 96 s on 16 vCPUs (Intel Xeon).", "r²SCAN+U single point (40 atoms, 32 k-points, spin-polarised): 95 s on 16 vCPUs (AMD EPYC).", "Together these used 51 vCPU-minutes."]}}